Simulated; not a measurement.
{"formula": "K2Co3V2O8(OH)2", "space_group": "C2/m", "property": "band gap", "method": {"name": "HSE06, without phonons or spin–orbit coupling", "program": "dft", "known_error": "In our tests on 44 magnetic insulators of 3d metals, HSE06 missed the measured gap, mostly an edge of absorption, by 0.7 eV on average, and was usually too wide."}, "notes": ["Whether the gap is direct is judged in the zone of the magnetic cell, which is twice as large as the crystal's primitive cell and folds its bands.", "Excitations within a partly filled d shell can absorb light far below this gap.", "The remaining notes are on the crystal's structure and ground state.", "r²SCAN+U can choose the wrong magnetic order, or give one to a crystal that really has none."], "structure": {"cell": {"a": 15.1, "b": 5.97, "c": 5.25, "beta": 104.72}, "sites": [["K", "4i", 0.2352, 0, 0.2949], ["Co", "2a", 0, 0, 0], ["Co", "4h", 0, 0.261, 0.5], ["V", "4i", 0.3818, 0, 0.9112], ["O", "4i", 0.0704, 0, 0.7158], ["O", "4i", 0.2665, 0, 0.8213], ["O", "4i", 0.4174, 0, 0.2534], ["O", "8j", 0.0823, 0.2613, 0.2222], ["H", "4i", 0.1369, 0, 0.7523]], "relaxed_in": "r²SCAN+U (U = 2.3 eV on Co and 1 eV on V)", "starting_structure": "a calculated one from the Open Quantum Materials Database"}, "values": {"band_gap_eV": 3.87, "gap_type": "indirect", "least_direct_gap_eV": 3.94, "sizes_of_the_largest_moments_within_atomic_spheres_μB": {"Co": 2.61}}, "ground_state": {"method": "r²SCAN+U", "program": "dft", "energy_above_hull_meV_per_atom": 0, "band_gap_eV": 2.95, "magnetic_order": "antiferromagnetic"}, "run_times": {"this_property": ["HSE06 single point with band energies (38 atoms, 24 k-points, bands at 5 k-points, spin-polarised): 5.4 min on 32 vCPUs (AMD EPYC)."]}}